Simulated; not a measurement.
{"property": "binding energies and charge levels of a defect pair", "host": "silicon", "formula": "Si", "space_group": "Fd-3m", "defect": "P on a site of Si next to an interstitial O", "symbol": "P_Si–O_i", "method": "The defects' values and the gaps are calculated by DFT, and not measured. The main ones are the hybrid HSE06's, with r²SCAN's beside them where those were obtained. The program is the DFT code, a plane-wave PAW code, at 420 eV, with one mean-value k-point in each supercell. In every functional the cell is held at r²SCAN's lattice, and the host's sites and the distances between them are r²SCAN's. At each charge r²SCAN relaxed many starts in the small cell (sites, bonds made or broken, spins and random moves), and the best of those in the main cell. HSE06 then relaxed the best few at the charges that might be stable, with further starts where a carrier might settle on one atom. In the main cell the lowest states' energies add r²SCAN's change from that k-point to a 2×2×2 mesh. Charged cells have Kumagai and Oba's correction (Phys. Rev. B 89, 195205), by our own code, with the static permittivity. Band edges are the perfect crystal's in the same functional, a hybrid's from a coarse mesh plus r²SCAN's change to a fine one, and they aren't shifted to the measured gap. As a check of the size, r²SCAN's lowest structures were relaxed again in the large cell. There is no spin–orbit coupling, dispersion term or vibrational energy. Each run's spin is collinear and fixed. Open shells with no net spin were tried only on dangling bonds in a covalent crystal, or where some moments had turned over by themselves. Holes on separate anions were mostly tried only with parallel spins, so their net spin is undecided.", "known_error": "Against 60 measured levels of pairs, most of them in Si and none a deep one in an oxide, this method's HSE06 missed by 0.09 eV on average and by at most 0.42, so close levels or spins may be in the wrong order, and 14 of the 60 came out metastable or at or beyond a band's edge. Against 18 measured binding energies HSE06 missed by 0.21 eV on average and by at most 0.74, nearly always binding too strongly. Other functionals' values weren't checked against measurements. Levels in wide-gap oxides and nitrides are probably less sure, since they move with the share of exact exchange. The large cell moved about 95% of r²SCAN's levels and bindings by 0.09 eV or less, though it tends to move a layered host's further. Searching 61 defects again, with three times the random moves, found a lower state in HSE06 for 5 of them, by 0.2 to 0.5 eV, and at 7 of 183 stable charges.", "definitions": "The two parts are nearest neighbours of their kinds of site, and an interstitial lies beside its partner or on an atom beside it. A binding energy is the separate parts' energy less the pair's, so it's positive where they attract. At a fixed charge the parts share it in the cheapest way that their counted states allow, which may leave a hole (h⁺) or an electron (e⁻) to the crystal. At a given Fermi level each has its own stable charge, and electrons come and go at that level. A neutral defect is the lowest of its neutral state and its charged ones with their carriers given to the crystal, at the band's edge or self-trapped. Each charge has the lowest sites, shape and spin that were found for it, so a level may join states on unlike sites. Levels are thermodynamic. Stable charges, structures and unlabelled values are HSE06's. A level at or just beyond an edge is of a localised state, and may lie inside the real gap, above all where HSE06's is too narrow. Another functional's values are for the same charges, from its own valence band, and may lie outside its own gap. They're left out where no such state was obtained in it, or its lowest isn't counted. A state isn't counted if a carrier has over 30% of its weight spread on the far half of the atoms, so shallow, hydrogen-like levels are missing, and such a donor or acceptor shows as charged across the gap. Nor is one in which the host breaks down at an extreme charge, by joining its anions with more holes than the parts bring or by further atoms leaving their sites, though most that have a milder charge's shape do count, as do most pairs with v_O at +2. Such states weren't searched in full. A state's energy is its cell's less the perfect cell's, with its electrons exchanged at the valence band's top and no reservoir for its atoms. Its nearest atoms are in Å from its middle. An atom's moment is the spin in its share of the cell, which can be a neighbour's dangling bond's. A small v is a vacancy.", "notes_with_values_in_HSE06_unless_they_name_another_method": [], "band_gap_eV": {"HSE06": 1.14, "r2SCAN": 0.77}, "binding_energies": {"at_fixed_charge": [{"reaction": "P_Si(+1) + O_i(0) → P_Si–O_i(+1)", "binding_eV": {"HSE06": 0.23, "r2SCAN": 0.23, "r2SCAN_in_the_large_cell": 0.23}}], "by_fermi_level_in_HSE06": [{"fermi_level": "the valence band's top", "reaction": "P_Si(+1) + O_i(0) → P_Si–O_i(+1)", "binding_eV": {"HSE06": 0.23}}, {"fermi_level": "mid-gap", "reaction": "P_Si(+1) + O_i(0) → P_Si–O_i(+1)", "binding_eV": {"HSE06": 0.23}}, {"fermi_level": "the conduction band's bottom", "reaction": "P_Si(+1) + O_i(0) → P_Si–O_i(+1)", "binding_eV": {"HSE06": 0.23}}], "between_neutral_defects_in_HSE06": {"binding_eV": {"HSE06": 0.23}, "with_their_carriers_in_the_crystal": ["P_Si–O_i(+1)", "P_Si(+1)"]}}, "stable_charges_in_HSE06": [1], "charge_transition_levels": [], "parts_alone": {"P_Si": {"stable_charges_in_HSE06": [1], "charge_transition_levels": []}, "O_i": {"stable_charges_in_HSE06": [0], "charge_transition_levels": []}}, "states": [{"method": "HSE06, with r²SCAN's change to the finer mesh in its energy", "charge": 1, "stable_for_fermi_levels_eV": [0.0, 1.14], "net_spin_μB": 0, "structure": "One P lies on a 4-fold site of Si, with 4 Si at 2.30 to 2.35 Å and 1 O at 2.90 Å. One O lies between the sites, with 2 Si at 1.60 to 1.62 Å. Those two atoms are 2.90 Å apart. Of the host's other atoms, these have drawn apart: Si–Si from 2.36 to 3.18 Å.", "energy_eV": {"HSE06": -687.96}, "of_which_Kumagai_Oba_correction_eV": 0.126, "nearest_atoms": ["P 1.02 0.19 -1.02", "O -1.02 -0.19 1.02", "Si -0.22 -1.33 0.22", "Si -2.06 0.50 2.05", "Si 2.34 -1.15 -2.34", "Si -0.45 1.57 -2.24", "Si 2.24 1.57 0.45", "Si -0.52 1.71 3.32", "Si -3.32 1.71 0.52", "Si 1.00 -2.56 1.80", "Si -1.80 -2.55 -1.00", "Si -3.26 -1.10 3.25"]}], "search": {"charges_tried": [-1, 0, 1, 2, 3], "r2SCAN_relaxations_in_the_small_cell": 320, "r2SCAN_relaxations_in_the_main_cell": 8, "HSE06_relaxations": 1}, "host_crystal": {"lattice": "relaxed in r²SCAN", "primitive_cell_Å": ["0.0000 2.7221 -2.7221", "-2.7221 -2.7221 0.0000", "0.0000 2.7221 2.7221"], "atoms_Å": ["Si -2.0415 0.6805 -2.0416", "Si -0.6805 2.0416 2.0416"], "static_permittivity_in_r2SCAN_xx_yy_zz": [11.7, 11.7, 11.7], "supercells": {"small": {"atoms": 64, "nearest_image_Å": 10.9}, "main": {"atoms": 216, "nearest_image_Å": 16.3, "matrix": [[-3, -6, -3], [-3, 0, 3], [-3, 0, -3]], "k_point": [0.23, -0.23, -0.25]}, "large": {"atoms": 512, "nearest_image_Å": 21.8}}}, "run_times": ["search of many r²SCAN relaxations, four at a time, in the small cell, 10 runs (64 to 65 atoms): 481 to 1,527 s each on 16 vCPUs (AMD EPYC).", "r²SCAN relaxation, in the main cell, 9 runs: 70 to 244 s each on 8 vCPUs (AMD EPYC).", "HSE06 band edges, in the primitive cell (2 atoms): 7 s on 32 vCPUs (AMD EPYC).", "r²SCAN band edges, in the primitive cell, 2 runs (2 atoms): 6 to 14 s each on 32 vCPUs (AMD EPYC).", "HSE06 relaxation, in the main cell, 2 runs: 7 to 8 s each on one H100.", "r²SCAN single point, in the main cell on 2×2×2 k-points, 5 runs: 87 to 268 s each on 16 vCPUs (AMD EPYC).", "r²SCAN single point, in the main cell: 56 s on 8 vCPUs (AMD EPYC).", "r²SCAN relaxation, in the large cell: 113 s on 32 vCPUs (AMD EPYC).", "r²SCAN relaxation, in the large cell: 10 s on one H100."]}